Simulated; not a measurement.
{"formula": "Cu2CdGeSe2S2", "space_group": "C2", "property": "orbital make-up of the electronic states", "method": {"name": "r²SCAN, with Löwdin's projections of the states", "program": "our DFT code", "known_error": "In our tests on 61 crystals, our DFT code and VASP agreed within 0.05 eV on a centre and 1 point on a share nine times in ten, but another choice of orbitals often changes a share by 10 to 60% of itself, and typically moves a centre by 0.1 eV, or by 0.3 for an early metal's d and 0.7 for a metal's p."}, "notes": ["Our DFT code projects the states on free atoms' orbitals, made orthogonal by Löwdin's method, and our own script averages over energy, so counts and shares are approximate.", "A shell's centre is the mean energy of the middle 80% of its filled states, over all its element's atoms, and its marks are the means around their 10% and 90% points. Its count includes its share of the bonds, so a formally empty shell has one too.", "In our tests against measurement (in arXiv:1505.05245 and arXiv:2007.11150), r²SCAN put the d states of Zn and Cd 1.6 to 3.2 eV too high.", "Energies are from the valence-band top, and states are counted down to −12 eV, or −17 for Cd 4d, Ge 4s, Ge 4p, Se 4p and S 3p. A shell may have gaps between its marks, so its centre is a mean and needn't be a level. Weight in a distant band can pull a mark far out, and the centre too.", "The shares of the highest filled and the lowest empty state are means over any states that are degenerate with them. Those within 0.3 eV can differ, since a flatter band nearby can outweigh that state.", "These states are calculated without spin–orbit coupling, which would split Se 4p.", "The remaining notes are on the crystal's structure and ground state.", "r²SCAN puts Cu's and Ag's filled d levels too high, so such a compound's gap is typically 0.6 to 1.1 eV too narrow, and can close."], "caution": "Some of these results are doubtful; see the notes after them.", "values": {"filled_shells": {"Cu 3d": {"electrons_per_atom": 9.8, "centre_eV": -1.87, "lower_mark_eV": -3.8, "upper_mark_eV": -0.8}, "Cd 4d": {"electrons_per_atom": 10.0, "centre_eV": -8.99, "lower_mark_eV": -9.3, "upper_mark_eV": -8.5}, "Ge 4s": {"electrons_per_atom": 1.3, "centre_eV": -10.48, "lower_mark_eV": -15.1, "upper_mark_eV": -5.6}, "Ge 4p": {"electrons_per_atom": 2.2, "centre_eV": null, "lower_mark_eV": null, "upper_mark_eV": -2.3}, "Se 4p": {"electrons_per_atom": 4.8, "centre_eV": -3.58, "lower_mark_eV": -6.2, "upper_mark_eV": -0.9}, "S 3p": {"electrons_per_atom": 4.8, "centre_eV": -4.17, "lower_mark_eV": -6.7, "upper_mark_eV": -1.1}}, "shares_within_0.3_eV_of_the_valence_band_top_percent": {"Cu 3d": 48, "Se 4p": 27, "S 3p": 21, "Ge 4p": 1, "the rest": 3}, "shares_within_0.3_eV_of_the_conduction_band_bottom_percent": {"Se 4p": 16, "Ge 4s": 15, "S 3p": 12, "Cu 3d": 6, "the rest": 50}, "shares_of_the_highest_filled_state_percent": {"Cu 3d": 45, "Se 4p": 26, "S 3p": 25, "Cd 4d": 1, "the rest": 2}, "shares_of_the_lowest_empty_state_percent": {"Ge 4s": 16, "Se 4p": 12, "S 3p": 8, "Cu 3d": 3, "the rest": 60}}, "structure": {"cell": {"a": 12.092, "b": 5.626, "c": 5.64, "beta": 117.02}, "sites": [["Cu", "4c", 0.2505, 0, 0.2798], ["Cd", "2a", 0, 0.4955, 0], ["Ge", "2b", 0, 0.015, 0.5], ["Se", "4c", 0.1381, 0.7775, 0.8663], ["S", "4c", 0.1313, 0.2344, 0.4021]], "relaxed_in": "r²SCAN", "starting_structure": "a calculated one from the Open Quantum Materials Database"}, "ground_state": {"method": "r²SCAN", "program": "our DFT code", "energy_above_hull_meV_per_atom": 12, "magnetic_order": "none"}, "notes_on_the_results": {"notes": ["Part of Ge 4p lies far down, among the s bands, which pull its lower mark down to −14.0 eV, and can pull its centre too, which comes out at −6.76 eV, so neither is given as a value.", "At the conduction-band bottom the band is so light that few k-points lie near it, so the shares within 0.3 eV of it may be off by 10 points.", "The rest of the states lies in shells that aren't named, such as most elements' outer s, or in no orbital, as between the atoms. At the conduction-band bottom it is so large that the named shells are a poor description. Most metals' empty p shells aren't projected on, so their neighbours' counts and shares take in part of that weight."]}, "run_times": {"this_property": ["Our DFT code, r²SCAN single point with density of states (8 atoms, 6×6×6 k-mesh, 11×11×11 k-mesh for the density of states): 31 s on 16 vCPUs (AMD EPYC)."]}}